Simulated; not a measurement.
{"formula": "Mo3Ga", "space_group": "Pm-3n", "property": "electric field gradients and quadrupole couplings", "method": {"name": "r²SCAN", "program": "dft", "known_error": "In our tests on 74 crystals, 83 quadrupole couplings of various elements lay typically 10% from the measured ones, and within 25% four times in five, though small ones can be far off."}, "notes": ["The gradients are for atoms at rest. Vzz is the tensor's principal value of largest size. A coupling is the size of eQVzz/h, for the isotope's tabulated quadrupole moment Q (Stone, IAEA, INDC(NDS)-0833, 2021)."], "values": {"sites": {"Mo": {"Vzz_1e21_V_per_m2": 8.13, "asymmetry": 0.0, "Vzz_axis": "along ⟨100⟩ (towards a neighbouring Mo)", "isotope": "95Mo", "quadrupole_coupling_size_MHz": 4.33, "highest_NQR_line_MHz": 1.3}, "Ga": {"Vzz_1e21_V_per_m2": 0.0}}}, "structure": {"cell": {"a": 4.939}, "sites": [["Mo", "6c", 0.25, 0, 0.5], ["Ga", "2a", 0, 0, 0]], "relaxed_in": "r²SCAN", "starting_structure": "a measured one from the Crystallography Open Database"}, "ground_state": {"method": "r²SCAN", "program": "dft", "energy_above_hull_meV_per_atom": 0, "magnetic_order": "none"}, "notes_on_the_results": {"notes": ["By Löwdin's projections, Mo's d orbitals hold 5.30 electrons, and dxy + dx²−y² − (dxz + dyz)/2 − dz² is +0.03, with z along the axis of Vzz. These counts move charge from anions to cations, so they compare only between sites with like neighbours, and to about 0.03 electron. A positive imbalance makes Vzz more positive, but uneven p orbitals, which aren't counted, often outweigh it."]}, "run_times": {"this_property": ["r²SCAN single point with electric field gradients, 2 runs (8 atoms): 13 s (1,458 k-points) and 21 s (3,456 k-points) on 4 vCPUs (Intel Xeon).", "r²SCAN single point (8 atoms, 686 k-points): 5 s on 4 vCPUs (AMD EPYC).", "Together these used 2.6 vCPU-minutes."]}}